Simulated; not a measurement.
{"formula": "Zr3SiO8", "space_group": "I-42m", "property": "point defect", "of": {"defect": "Al on Zr's site", "site": ["Zr", "4d", 0, 0.5, 0.25]}, "method": {"name": "HSE06 supercell at one k-point, with the atoms held where r²SCAN left them after a search in PBEsol, and corrected for its size", "program": "VASP 6.6.1, with our DFT code for the band gap and the permittivities, and pydefect 0.10.1 for the correction", "known_error": "Only two deep acceptors' levels were checked, which were 0.06 and 0.13 eV deeper than measured; it binds localised holes less deeply than our study in r²SCAN, by up to 2 eV in the widest gaps."}, "notes": ["Charges from +1 to −1 were calculated, in a supercell of 96 atoms whose images lie 9.9 Å apart. There, at one mean-value k-point, away from Γ, VASP relaxed nine defect structures with PBEsol, and then, with r²SCAN, the best at each charge that the defect held. A relaxation stops, often at its first step in the second functional, once it is predicted to gain under 4 meV more in the first or 8 meV in the second, and that gain is counted. One that runs out of steps may have up to 50 meV left. The size correction (after Kumagai and Oba) uses a static permittivity of 16 to 24 by axis. Of two sites it is on the one that is lowest at a charge of −1, by 1.47 eV in PBEsol. Its other charges were started only there, and on another site its levels may differ.", "This Al has no valence electron left to give once the defect's charge is −1, so at +1 the further holes are on the host's atoms, some of which may have formed a new bond. Only the nearest neighbours are listed, so longer bonds may be left out.", "The remaining notes are on the crystal's structure and ground state.", "The gap in r²SCAN is typically 20 to 30% too narrow, by our tests."], "caution": "Some of these results are doubtful; see the notes after them.", "values": {"host_band_gap_eV": 5.66, "stable_charges": [1, -1], "further_charges_may_be_stable": true, "transition_levels": [{"charges": "+1/-1", "above_valence_band_eV": 0.73, "below_conduction_band_eV": 4.93}]}, "structure": {"cell": {"a": 4.966, "c": 10.455}, "sites": [["Zr", "2a", 0, 0, 0], ["Zr", "4d", 0, 0.5, 0.25], ["Si", "2b", 0, 0, 0.5], ["O", "8i", 0.1893, 0.1893, 0.1613], ["O", "8i", 0.201, 0.201, 0.4161]], "relaxed_in": "r²SCAN", "starting_structure": "a calculated one from the Open Quantum Materials Database"}, "ground_state": {"method": "r²SCAN", "program": "our DFT code", "energy_above_hull_meV_per_atom": 47, "magnetic_order": "none"}, "notes_on_the_results": {"notes": ["VASP then ran HSE06 on three of the defect's structures and on the perfect cell, with the atoms held. Those are the states that were stable in r²SCAN or might become so, and the hybrid hasn't tested any other charge. The valence-band top is the perfect cell's highest level, moved by r²SCAN's step from its k-point to the true top, and the gap of 5.7 eV is HSE06's by our DFT code.", "As the Fermi level rises through the gap, the defect's charge goes from +1 to −1. (+1/−1) lies 0.73 eV above the valence-band top and 4.93 eV below the conduction-band bottom. It takes more than one electron at once, but there the charge 0 lies 0.09 eV higher, so near that a negative U isn't shown.", "Counting from the valence-band top, the study from r²SCAN's energies, in the same gap, has (+1/0) unsettled at 0.37 eV; (0/−1) at 0.89 eV. That study's energy at a charge of 0 isn't plain r²SCAN's, whose self-interaction tends to spread a carrier. The trapped hole's energy is taken from its orbital, as calculated in the same structure without that carrier.", "At a charge of −1, it has 4 O at 1.83 Å, where Zr had 4 O at 2.03 Å. At a charge of +1, it has 5 O at 1.80 to 2.00 Å, where Zr had 4 O at 2.03 Å, and lies 0.5 Å off the site, and one O atom has moved 1.4 Å off its site.", "At a charge of +1, HSE06 leaves a force of 1.2 eV/Å, net of any in the perfect cell, on an atom, so that state might gain up to some tenths of an eV by relaxing. With self-interaction taken out, the study in r²SCAN traps a hole 0.89 eV from the valence-band top, at a charge of 0. Methods can differ by half an eV or more on such a carrier, even on one structure.", "HSE06 often makes so wide a gap too narrow, by a few tenths of an eV or, in the widest, by over 2 eV, so levels may lie further from one edge or both than is given, and one just inside the true gap may be missed."]}, "run_times": {"this_property": ["Our DFT code, r²SCAN single point (12 atoms, 75 k-points): 5 s on 4 vCPUs (Intel Xeon 6975P-C).", "Our DFT code, HSE06 single point with band energies (12 atoms, 75 k-points, bands at 4 k-points): 84 s on 16 vCPUs (AMD EPYC).", "Our DFT code, r²SCAN single point with band energies (12 atoms, 147 k-points, bands at 4 k-points): 6 s on 4 vCPUs (Intel Xeon 6975P-C).", "Our DFT code, r²SCAN DFPT Γ-point phonons, permittivity and Born charges with their ground state (12 atoms, 75 k-points, further k-points of its own for the field's response): 13 s on 16 vCPUs (AMD EPYC).", "pydefect, finite-size charge corrections, 17 runs: 2 to 4 s each on 4 vCPUs, summing to 49 s.", "Its runs, timed or not, include those on the perfect crystal, and the semilocal search for the defect's structures."]}}